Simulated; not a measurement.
{"reaction": "[MoOF₄(HF)] + HF ⇌ [MoF₆(H₂O)]", "what": "Exchange of hydroxide, oxide or water for HF, to give Mo(VI) with 6 × fluoride, at a net charge of 0", "ligand": {"name": "fluoride", "as_a_neutral_molecule": "HF", "SMILES_without_its_movable_protons,_and_with_its_donors_numbered": "[F-:1]"}, "about": "An equilibrium in water at 25 °C and infinite dilution, of the sort that decides what wet etches, cleans and polishes dissolve and keep in solution. A complex here has one central atom, and is given in its lowest form found, with whatever number of bound waters that has. Ions and ligands are crossed to fill series, so many of these species would really precipitate, polymerise or react further, or form too slowly to be seen, and none of that is considered.", "series": ["Exchange of hydroxide, oxide or water for HF, to give M(VI) with 6 × fluoride, at a net charge of 0", "Exchange of hydroxide, oxide or water for L, with a charge of 0, to give Mo(VI) with 6 × L, at a net charge of 0", "Exchange of hydroxide, oxide or water for HF, to give Mo(VI) with n × fluoride, at a net charge of 0", "Exchange of hydroxide, oxide or water for HF, to give Mo(VI) with 6 × fluoride, at a net charge of q"], "method": {"solvent": "There are two models of the water, both inside a continuum. The fuller one gives each solute 12 explicit outer waters, beyond any that are bound to its centre. The other has no outer waters. The continuum has no hydrogen bonds, and hydrates small or highly charged ions too weakly, so without outer waters a reaction that neutralises charge is often too favourable by many powers of ten.", "structures": "The learned potential OrbMol-v2, with a cheap continuum and corrections from DFT, searched the number of bound waters, the donors, the protons' places, the shape and the conformation. The lowest forms were then relaxed in B3LYP-D4 by PySCF, in C-PCM water with SMD's radii, with def2-SVP on H to F, def2-TZVP on heavier atoms (less the main groups' f functions), and diffuse functions on N, chalcogens and halogens. They were ranked by their free energy in ωB97M-V, the main method, less 8 kJ/mol for each bound water, which is our estimate of its gain from outer waters. The lowest was given outer waters, as were any close second and any likely form with one or two more bound waters, which may last only among outer ones. The lowest of those was then taken, by that method and the potential's vibrations, or by DFT's own where those were in doubt. It's used in every method. The model with no outer waters uses the form from which that cluster was begun, which needn't be its own lowest. Except under its clusters, a species is described below as it is with no outer waters.", "outer_waters": "The learned potential searched about 250 arrangements of the outer waters on that form, and B3LYP-D4 relaxed the whole of the likeliest cluster in which the solute keeps its protons and ligands. Its vibrations are from one-sided differences of DFT's forces, less the potential's estimate of their anharmonic error. A solute X has the chemical potential of X(H₂O)₁₂, less that of (H₂O)₁₂ at a twelfth of the liquid's concentration. One minimum so stands for the liquid's many arrangements. Bound waters may come off as it relaxes, which leaves more than 12 outer ones, and those further ones are subtracted at water's own chemical potential. The solute's conformation isn't searched again among the waters, so it may keep an inner hydrogen bond that they would really open. A free ligand, or an ion with only water's ligands, usually has the mean of two or three independent searches. Any CCSD(T) value with outer waters is ωB97M-V's, plus what CCSD(T) changes in the reaction without them, in which each proton is for this counted as H₃O⁺ less H₂O. There is none if a species has another form among the waters.", "free_energies": "All methods share the terms for nuclear motion: a rigid rotor with B3LYP-D4's unscaled harmonic vibrations, from differences of its forces, with Grimme's free-rotor entropy for modes under about 100 cm⁻¹. Small imaginary wavenumbers, which waters' nearly free turns often give, count as real. The terms include the spin's multiplicity and the symmetry number, which for a complex and its clusters is that of its donors on the nearest ideal polyhedron, halved if it's chiral and its ligand isn't. A linear complex has the whole molecule's, if that is larger. Other forms, conformers and orbital degeneracy aren't counted. Solutes are at 1 mol/L, and water is the pure liquid.", "stand_ins": "So it searched again, with a closed-shell element standing in for the centre, for the outer waters of [MoOF₄(HF)], and for the outer waters of [MoF₆(H₂O)]. DFT relaxed both results with the real element, and the second was taken if it was clearly lower or a new form.", "energies": "Final energies are single points by PySCF, in the def2-TZVPD basis with density fitting, in SMD's continuum of water at 25 °C, with SMD18's radii for Br and I and at least 2 Å for each metal. Elements past Kr have def2's scalar-relativistic core potentials, and there is no other relativity, no spin–orbit coupling and no counterpoise correction. The second continuum is C-PCM, with 1.2 times the van der Waals radii (1.32 Å for H, and at least 2.4 Å for metals) and no surface tensions. The values in a vacuum are on the same structures. There most ions with two or more negative charges don't bind their last electrons, which only the basis holds in. CCSD(T) is a composite estimate of its basis limit in a vacuum, with ωB97M-V's solvation energy added: Hartree–Fock in quadruple zeta, MP2's correlation extrapolated from triple and quadruple zeta (both by PySCF), and Psi4's DLPNO-CCSD(T) less its local MP2 in triple zeta, with its normal cut-offs, but for a tight one on pairs and looser ones on triples. The bases are jun-cc-pV(n+d)Z for H, B to F and Al to Cl, cc-pwCVnZ for the d block, and aug-cc-pwCVnZ less its highest diffuse shell for the heavier p block, with core potentials from Cu on. The d block's outer cores and the heavier p block's d shells are correlated, and other cores are frozen. On 14 small reactions of ours, the local approximation was 0.014 eV (0.6% of their mean size) from canonical CCSD(T) on average, and at most 0.04 eV (3%), and bound every complex a little too weakly. The local approximation can err more for a metal's oxo ions than for other species. On seven such reactions it was within 0.04 eV of canonical CCSD(T) for four, and off by 1.0, 2.2 and 2.3 powers of ten for the rest, the last being for HMnO₄'s pKa with no outer waters, which it puts at −2.0 against the canonical −4.3 (about 50% off). ", "water": "With outer waters, a water molecule's chemical potential is the step from (H₂O)₁₂ to (H₂O)₁₃, by the means of about 16 searches of each. Without them, it's that of one molecule in the continuum, at 55.34 mol/L.", "properties": "Charges, spins and Wiberg's bond orders are of ωB97M-V's orbitals in SMD, in intrinsic atomic orbitals that are built on the free atoms' Hartree–Fock orbitals. The frontier levels are that calculation's too, where the lowest empty one is often a diffuse state, and the dipole is about the centre of mass.", "tests": "Of 464 species that were searched again with twice the starts, 13 came out over 14 kJ/mol lower with outer waters, which is 2.5 powers of ten in a constant, and 13 as much higher. The largest fall was 25 kJ/mol. Of 925 searches of outer waters on ions that had several, 1 ended over 25 kJ/mol above their middle one, or the lower of two. Such a stray is left out, but wouldn't be noticed in a complex with a ligand, which nearly always has only one. In 189 reactions with no outer waters, ωB97M-V/def2-QZVPPD was 2.9 kJ/mol from the main method on average (4.2% of their free energies' mean size). In 189 reactions with no outer waters, ωB97M-V by Psi4 was 0.9 kJ/mol from the main method on average (1.3% of their free energies' mean size).", "runs": "The runs below include those on rival forms, whose warnings needn't apply to the forms that are used."}, "no_value_with_outer_waters": "No cluster of [MoOF₄(HF)] lasted in DFT: in 5 attempts, a hydroxide or hydronium ion split off.", "results": [{"model": "with no outer waters", "equation": "[MoOF₄(HF)] + HF ⇌ [MoF₆(H₂O)]", "known_error": "We found too few measured constants of this sort to check it. As a rough guide, this is the check of our binding constants. Against 553 binding constants that were measured, or follow from measured constants, ωB97M-V's values with no outer waters were 9.3 powers of ten off on average (185% of their mean size), with a mean error of +9.3.", "log₁₀ K of exchange": {"ωB97M-V": -17.8, "PBE0-D3(BJ)": -17.2, "r²SCAN-D4": -11.2, "LC-ωPBE-D3(BJ)": -18.4, "CCSD(T)": -24.8}, "agreement": "The 5 methods agree in sign, and span 13.6, or 76% of ωB97M-V's value. They share the structures and the model of the water, whose errors aren't in that spread.", "in_another_continuum": {"ωB97M-V in C-PCM": -18.2}}], "free_energy's_parts_kJ_per_mol": {"ωB97M-V energy in a vacuum": 43.9, "ωB97M-V SMD solvation": 2.1, "B3LYP-D4 nuclear motion, with spin and symmetry": 55.8, "total with no outer waters": 101.8}, "species": [{"species": "[MoOF₄(HF)]", "spin": "singlet", "coordination_number": 6, "shape": "distorted octahedral", "opposite_each_other": ["F and F", "F and F", "HF and O"], "bonds_to_the_centre": [{"donor": "F", "B3LYP-D4_lengths_Å": [1.86, 1.862, 1.862, 1.862], "ωB97M-V_bond_orders": [0.72, 0.72, 0.72, 0.72]}, {"donor": "HF", "B3LYP-D4_lengths_Å": [2.51], "ωB97M-V_bond_orders": [0.09]}, {"donor": "O", "B3LYP-D4_lengths_Å": [1.647], "ωB97M-V_bond_orders": [2.01]}], "ωB97M-V_charges_e": {"Mo": 2.19, "F, on average": -0.47, "HF": 0.06, "O": -0.38}, "most_positive_proton": {"on": "F", "ωB97M-V_charge_e": 0.527, "B3LYP-D4_bond_length_Å": 0.943}, "ωB97M-V_levels_eV": {"highest filled": -13.72, "lowest empty": -2.368}, "ωB97M-V_dipole_D": 2.71, "ωB97M-V_SMD_solvation_energy_kJ_per_mol": -34.0, "CCSD_T1_diagnostic": 0.0229, "B3LYP-D4_zero_point_energy_kJ_per_mol": 60.6, "symmetry_number": 4, "searched": {"relaxations by the learned potential": 352, "constitutions ranked by DFT": 13, "forms that DFT began to relax": 5}}, {"species": "HF", "spin": "singlet", "most_positive_proton": {"on": "F", "ωB97M-V_charge_e": 0.511, "B3LYP-D4_bond_length_Å": 0.936}, "ωB97M-V_most_negative_donor's_charge_e": -0.51, "ωB97M-V_levels_eV": {"highest filled": -14.327, "lowest empty": 2.126}, "ωB97M-V_dipole_D": 2.17, "ωB97M-V_SMD_solvation_energy_kJ_per_mol": -17.9, "CCSD_T1_diagnostic": 0.01, "B3LYP-D4_zero_point_energy_kJ_per_mol": 23.4, "symmetry_number": 1, "searched": {"relaxations by the learned potential": 88, "constitutions ranked by DFT": 1, "forms that DFT began to relax": 1}, "its_clusters_with_outer_waters": [{"hydrogen_bonds_given_to_the_outer_waters": 1, "hydrogen_bonds_taken_from_them": 2, "ωB97M-V_charge_on_them_e": 0.17, "ωB97M-V_chemical_potential_less_that_with_no_outer_waters_kJ_per_mol": -12.1}, {"hydrogen_bonds_given_to_the_outer_waters": 1, "hydrogen_bonds_taken_from_them": 1, "ωB97M-V_charge_on_them_e": 0.16, "ωB97M-V_chemical_potential_less_that_with_no_outer_waters_kJ_per_mol": -9.1}, {"hydrogen_bonds_given_to_the_outer_waters": 1, "hydrogen_bonds_taken_from_them": 2, "ωB97M-V_charge_on_them_e": 0.17, "ωB97M-V_chemical_potential_less_that_with_no_outer_waters_kJ_per_mol": -8.6}]}, {"species": "[MoF₆(H₂O)]", "spin": "singlet", "coordination_number": 7, "shape": "capped trigonal prismatic", "bonds_to_the_centre": [{"donor": "F", "B3LYP-D4_lengths_Å": [1.857, 1.86, 1.861, 1.865, 1.867, 1.869], "ωB97M-V_bond_orders": [0.78, 0.77, 0.78, 0.75, 0.77, 0.75]}, {"donor": "H₂O", "B3LYP-D4_lengths_Å": [2.244], "ωB97M-V_bond_orders": [0.33]}], "ωB97M-V_charges_e": {"Mo": 2.36, "F, on average": -0.43, "H₂O": 0.23}, "most_positive_proton": {"on": "O", "ωB97M-V_charge_e": 0.449, "B3LYP-D4_bond_length_Å": 0.976}, "ωB97M-V_levels_eV": {"highest filled": -13.177, "lowest empty": -2.815}, "ωB97M-V_dipole_D": 6.26, "ωB97M-V_SMD_solvation_energy_kJ_per_mol": -49.9, "CCSD_T1_diagnostic": 0.0228, "B3LYP-D4_zero_point_energy_kJ_per_mol": 105.4, "symmetry_number": 2, "searched": {"relaxations by the learned potential": 352, "constitutions ranked by DFT": 9, "forms that DFT began to relax": 9}, "other_forms": [{"form": "[MoF₆]", "spin": "singlet", "shape": "octahedral", "donors": {"F": 6}, "free_energy_above_it_with_no_outer_waters_kJ_per_mol": {"ωB97M-V": 0.4, "PBE0-D3(BJ)": -6.2, "r²SCAN-D4": 0.5, "LC-ωPBE-D3(BJ)": -12.1}}, {"form": "[MoF₆(H₂O)₂]", "spin": "singlet", "shape": "dodecahedral", "donors": {"F": 6, "H₂O": 2}, "free_energy_above_it_with_no_outer_waters_kJ_per_mol": {"ωB97M-V": 19.4, "PBE0-D3(BJ)": 25.0, "r²SCAN-D4": 14.7, "LC-ωPBE-D3(BJ)": 29.3}}], "B3LYP-D4_harmonic_wavenumbers_cm⁻¹": "78 96 173 240 256 265 294 299 325 331 347 364 427 520 560 602 639 642 657 682 790 1596 3687 3760", "B3LYP-D4_atoms_Å": "Mo 0.000 0.000 0.000; F 1.704 0.409 0.649; F -1.780 -0.371 0.390; F -0.508 -0.949 -1.525; F -0.559 1.697 0.534; F 0.668 1.024 -1.403; F 0.565 -1.706 0.466; O -0.172 -0.148 2.233; H 0.688 -0.148 2.694; H -0.696 0.567 2.640", "forms_compared_with_outer_waters": {"about": "Each is from its own search, and as DFT left it. Their free energies are by ωB97M-V and the learned potential's vibrations, and are unsure by about 10 kJ/mol. ", "forms": [{"form": "[MoF₆(H₂O)]", "spin": "singlet", "shape": "capped trigonal prismatic", "donors": {"F": 6, "H₂O": 1}, "free_energy_kJ_per_mol": 0}, {"form": "[MoF₆(H₂O)₂]", "spin": "singlet", "shape": "square antiprismatic", "donors": {"F": 6, "H₂O": 2}, "free_energy_kJ_per_mol": 3}]}, "its_clusters_with_outer_waters": [{"hydrogen_bonds_given_to_the_outer_waters": 2, "hydrogen_bonds_taken_from_them": 1, "ωB97M-V_charge_on_them_e": 0.23, "B3LYP-D4_bonds_to_the_centre_Å": {"F": [1.867, 1.867, 1.874, 1.878, 1.878, 1.88], "H₂O": [2.122]}, "ωB97M-V_chemical_potential_less_that_with_no_outer_waters_kJ_per_mol": 1.1}], "the_first_cluster's_B3LYP-D4_atoms_Å": "Mo 0.000 0.000 0.000; F 1.190 0.787 1.204; F -1.247 -1.260 -0.586; F 0.386 -0.041 -1.837; F -1.518 0.623 0.905; F -0.085 1.799 -0.533; F 1.389 -1.263 -0.102; O -0.200 -1.253 1.700; H 0.684 -1.589 2.134; H -0.776 -0.875 2.462; O -6.236 -3.320 2.506; H -6.069 -4.224 2.811; H -5.455 -3.086 1.943; O 2.286 2.118 4.107; H 2.454 2.282 5.047; H 1.299 2.105 4.019; O 3.591 -0.092 3.204; H 3.116 0.704 3.562; H 4.291 -0.280 3.847; O -4.076 -0.275 2.735; H -4.758 -0.564 3.386; H -4.084 -0.990 2.053; O -4.054 -2.550 -1.717; H -3.308 -3.199 -1.727; H -4.802 -3.014 -2.122; O -1.619 -3.661 1.241; H -1.381 -4.304 1.926; H -1.050 -2.878 1.396; O -0.425 2.155 3.768; H -0.875 2.675 4.451; H -0.871 1.276 3.776; O -4.105 -2.450 1.042; H -3.261 -2.932 1.198; H -4.192 -2.424 0.058; O 1.901 -2.124 2.815; H 2.539 -1.377 3.003; H 1.666 -2.491 3.681; O -1.606 -0.336 3.642; H -1.558 -0.900 4.429; H -2.574 -0.319 3.359; O -6.060 -1.325 4.384; H -5.708 -1.681 5.214; H -6.164 -2.112 3.791; O -1.884 -4.229 -1.465; H -1.734 -4.121 -0.497; H -2.068 -5.172 -1.589"}], "run_times": ["a search by a learned potential (OrbMol-v2, with a cheap continuum), with single points by B3LYP-D4 in C-PCM water in PySCF, 4 runs (2 to 14 atoms): 18 to 91 s each on 8 vCPUs (AMD EPYC, Intel Xeon).", "relaxation of the likeliest forms by B3LYP-D4 in C-PCM water, in PySCF, 2 runs (11 to 13 atoms): 97 to 306 s each on 8 vCPUs (AMD EPYC, Intel Xeon).", "a search by a learned potential (OrbMol-v2, with a cheap continuum), with single points and forces by B3LYP-D4 in C-PCM water in PySCF, 2 runs (13 to 14 atoms): 103 to 148 s each on 8 vCPUs (AMD EPYC, Intel Xeon).", "relaxation of the likeliest forms by B3LYP-D4 in C-PCM water, in PySCF, 2 runs (2 to 3 atoms): 16 to 17 s each on 4 vCPUs (AMD EPYC).", "vibrations by B3LYP-D4 in C-PCM water, in PySCF, 5 runs (2 to 10 atoms): 5 to 292 s each on 4 vCPUs (AMD EPYC).", "def2-TZVPD single points in PySCF, in four functionals in SMD water, and in ωB97M-V also in C-PCM and a vacuum, 7 runs (2 to 13 atoms): 9 to 284 s each on 4 vCPUs (AMD EPYC, Intel Xeon).", "a search for forms with more bound waters by a learned potential (OrbMol-v2, with a cheap continuum), with single points by B3LYP-D4 in C-PCM water in PySCF (11 atoms): 29 s on 8 vCPUs (AMD EPYC).", "a search of outer waters by a learned potential (OrbMol-v2, with a cheap continuum), 6 runs (38 to 49 atoms): 374 to 1,122 s each on 32 vCPUs (AMD EPYC, Intel Xeon).", "relaxation with outer waters by B3LYP-D4 in C-PCM water, in PySCF, 9 runs (38 to 49 atoms): 313 to 1,061 s each on 16 vCPUs (AMD EPYC, Intel Xeon).", "a search of outer waters by a learned potential (OrbMol-v2, with a cheap continuum), with a closed-shell stand-in for the centre, 3 runs (44 to 49 atoms): 822 to 1,545 s each on 32 vCPUs (AMD EPYC).", "vibrations with outer waters by B3LYP-D4 in C-PCM water, in PySCF, 5 runs (38 to 46 atoms): 856 to 1,358 s each on 32 vCPUs (AMD EPYC, Intel Xeon).", "def2-TZVPD single points in PySCF, in three functionals in SMD water, 3 runs (38 atoms): 551 to 857 s each on 8 vCPUs (AMD EPYC, Intel Xeon).", "vibrations by B3LYP-D4 in C-PCM water, in PySCF (13 atoms): 164 s on 16 vCPUs (AMD EPYC).", "def2-TZVPD single points in PySCF, in three functionals in SMD water, 2 runs (46 to 49 atoms): 1,361 to 1,369 s each on 16 vCPUs (AMD EPYC)."]}